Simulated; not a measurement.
{"formula": "C8H12B2N4O5", "space_group": "P2_12_12", "property": "orbital make-up of the electronic states", "method": {"name": "r²SCAN+rVV10, with Löwdin's projections of the states", "program": "our DFT code", "known_error": "In our tests on 61 crystals, our DFT code and VASP agreed within 0.05 eV on a centre and 1 point on a share nine times in ten, but another choice of orbitals often changes a share by 10 to 60% of itself, and typically moves a centre by 0.1 eV, or by 0.3 for an early metal's d and 0.7 for a metal's p."}, "notes": ["Our DFT code projects the states on free atoms' orbitals, made orthogonal by Löwdin's method, and our own script averages over energy, so counts and shares are approximate.", "A shell's centre is the mean energy of the middle 80% of its filled states, over all its element's atoms, and its marks are the means around their 10% and 90% points. Its count includes its share of the bonds, so a formally empty shell has one too.", "What a shell has below the lowest energy that is counted, as in the 2s bands of N, O and F, is left out, so its count can be short.", "Energies are from the valence-band top, and states are counted down to −12 eV. A shell may have gaps between its marks, so its centre is a mean and needn't be a level. Weight in a distant band can pull a mark far out, and the centre too.", "The shares of the highest filled and the lowest empty state are means over any states that are degenerate with them. Those within 0.3 eV can differ, since a flatter band nearby can outweigh that state.", "The rest of the states lies in shells that aren't named, such as most elements' outer s, or in no orbital, as between the atoms.", "The remaining notes are on the crystal's structure and ground state.", "In a crystal of molecules, the gap in r²SCAN+rVV10 was typically 35 to 45% narrower than by G₀W₀ in our tests."], "caution": "The crystal's structure or ground state is in some doubt; see the notes after the results.", "structure": {"cell": {"a": 7.607, "b": 20.388, "c": 3.528}, "sites": [["C", "4c", 0.0342, 0.3655, 0.2247], ["C", "4c", 0.1099, 0.3041, 0.1735], ["C", "4c", 0.1455, 0.412, 0.389], ["C", "4c", 0.1284, 0.8393, 0.5892], ["H", "4c", -0.0078, 0.8295, 0.5187], ["H", "4c", 0.0356, 0.2637, 0.0518], ["H", "4c", 0.0571, 0.967, 0.3131], ["H", "4c", 0.1004, 0.4615, 0.445], ["H", "4c", 0.1749, 0.0404, -0.0545], ["H", "4c", 0.2137, 0.7032, 0.8471], ["B", "4c", 0.1583, 0.6163, 1.094], ["O", "2a", 0, 0, 0.1491], ["O", "4c", 0.2123, 0.5546, 0.168], ["O", "4c", 0.2376, 0.1596, 0.0969], ["N", "4c", 0.1872, 0.8996, 0.521], ["N", "4c", 0.2234, 0.7903, 0.734]], "relaxed_in": "r²SCAN+rVV10", "starting_structure": "a measured one from the Crystallography Open Database"}, "values": {"filled_shells": {"C 2p": {"electrons_per_atom": 2.7, "centre_eV": -4.71, "lower_mark_eV": -9.7, "upper_mark_eV": -0.9}, "H 1s": {"electrons_per_atom": 0.6, "centre_eV": -5.89, "lower_mark_eV": -9.5, "upper_mark_eV": -2.4}, "B 2p": {"electrons_per_atom": 1.3, "centre_eV": -4.38, "lower_mark_eV": -7.9, "upper_mark_eV": -2.0}, "O 2p": {"electrons_per_atom": 5.0, "centre_eV": -3.3, "lower_mark_eV": -7.5, "upper_mark_eV": -0.9}, "N 2p": {"electrons_per_atom": 3.7, "centre_eV": -3.66, "lower_mark_eV": -9.9, "upper_mark_eV": -0.3}}, "shares_within_0.3_eV_of_the_valence_band_top_percent": {"N 2p": 61, "C 2p": 13, "O 2p": 10, "H 1s": 6, "the rest": 9}, "shares_within_0.3_eV_of_the_conduction_band_bottom_percent": {"C 2p": 60, "N 2p": 31, "B 2p": 2, "O 2p": 2, "the rest": 5}, "shares_of_the_highest_filled_state_percent": {"N 2p": 61, "C 2p": 14, "O 2p": 9, "H 1s": 5, "the rest": 10}, "shares_of_the_lowest_empty_state_percent": {"C 2p": 60, "N 2p": 30, "B 2p": 2, "O 2p": 2, "the rest": 5}}, "ground_state": {"method": "r²SCAN+rVV10", "program": "our DFT code", "energy_above_hull_meV_per_atom": 228, "magnetic_order": "none"}, "notes_on_the_results": {"notes": ["The remaining notes are on the crystal's structure and ground state.", "The crystal's relaxation moved far from the starting structure.", "Its volume ends 7% smaller than in the measured structure from which it began. The calculation leaves out thermal and zero-point expansion."]}, "run_times": {"this_property": ["Our DFT code, r²SCAN+rVV10 single point with density of states (62 atoms, 84 k-points, 384-point k-mesh for the density of states): 3.8 min on 16 vCPUs (Intel Xeon)."]}}